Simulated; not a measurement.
{"formula": "NiZrTeO6", "space_group": "P-31c", "property": "electric field gradients and quadrupole couplings", "method": {"name": "r²SCAN+U (U = 2.4 eV on Ni)", "program": "our DFT code", "known_error": "In our tests on 74 crystals, none a known magnet or with a U, 83 quadrupole couplings lay typically 10% from the measured ones, but small ones can be far off, and in four salts with nearly degenerate d orbitals Fe's Mössbauer splittings were mostly 1.6 to 3 times too large."}, "notes": ["The gradients are for atoms at rest. Vzz is the tensor's principal value of largest size. A coupling is the size of eQVzz/h, for the isotope's tabulated quadrupole moment Q (Stone, IAEA, INDC(NDS)-0833, 2021).", "Spin–orbit coupling is left out, which can move the gradients at and beside Te. In our tests it moved some heavy elements' by next to nothing, and Bi's in Bi₂Se₃ by over half.", "The gradient at Ni is less sure than the known error says. In our repeats of gradients over 0.3 × 10²¹ V/m² that passed our other checks, our DFT code's and VASP's sizes differed by over a quarter at 17 of 48 sites of Ni and 12 of 44 of Ir, against 4% of all others.", "The gradients are those of the magnetic state, whose order, uneven filling of the orbitals or slight distortion can give a site a gradient or an asymmetry that the structure's symmetry forbids. Where it makes a site's atoms differ, the largest is given. An NQR line leaves out the hyperfine field of that order, which would split it.", "The remaining notes are on the crystal's structure and ground state.", "In our tests on oxides of divalent Mn or Ni, the gap in r²SCAN with a U was mostly too narrow, by up to 1.8 eV.", "r²SCAN+U can choose the wrong magnetic order, or give one to a crystal that really has none."], "structure": {"cell": {"a": 5.272, "c": 8.773}, "sites": [["Ni", "2b", 0, 0, 0], ["Zr", "2c", "1/3", "2/3", 0.25], ["Te", "2d", "2/3", "1/3", 0.25], ["O", "12i", 0.0247, 0.36, 0.6303]], "relaxed_in": "r²SCAN+U (U = 2.4 eV on Ni)", "starting_structure": "a calculated one from the Alexandria database"}, "values": {"sites": {"Ni": {"Vzz_1e21_V_per_m2": -0.3, "asymmetry": 0.0, "isotope": "61Ni", "quadrupole_coupling_size_MHz": 1.19, "highest_NQR_line_MHz": 0.595}, "Zr": {"Vzz_1e21_V_per_m2": 10.9, "asymmetry": 0.0, "isotope": "91Zr", "quadrupole_coupling_size_MHz": 46.4, "highest_NQR_line_MHz": 13.9}, "Te": {"Vzz_1e21_V_per_m2": 2.4, "asymmetry": 0.0}, "O": {"Vzz_1e21_V_per_m2": 11.0, "asymmetry": 0.49, "Vzz_axis": "towards a neighbouring Te", "isotope": "17O", "quadrupole_coupling_size_MHz": 6.81, "highest_NQR_line_MHz": 1.96}}}, "ground_state": {"method": "r²SCAN+U", "program": "our DFT code", "energy_above_hull_meV_per_atom": 141, "magnetic_order": "antiferromagnetic"}, "notes_on_the_results": {"notes": ["By Löwdin's projections, O's p orbital along the axis of Vzz holds 1.52 electrons, and the two across it 1.77 each on average. These counts move charge from anions to cations, so they compare only between sites with like neighbours, and to about 0.03 electron. In our tests such counts followed large changes of a gradient, but not always those of about 10%."]}, "run_times": {"this_property": ["Our DFT code, r²SCAN+U single point with electric field gradients (18 atoms, 245 k-points, spin-polarised): 23 s on 16 vCPUs (AMD EPYC).", "Our DFT code, r²SCAN+U single point (18 atoms, 245 k-points, spin-polarised): 25 s on 16 vCPUs (AMD EPYC).", "Together these used 13 vCPU-minutes."]}}